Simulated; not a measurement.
{"series": "Core levels of the products of the adsorption of SiCl4 on AlN(0001)", "what_changes": "how the surface is ended", "about": "These values are gathered from the members' own records, and the series may have further members that aren't given here. A pair of members is compared in the methods that have both. The methods disagree on it if two put it in opposite orders, each by more than any stated margin, and it's otherwise too close to tell if one is within that margin. Signs are counted likewise. A percentage is null where the mean size is within the margin. Agreement between methods doesn't show that they're right.", "quantities": [{"quantity": "Si 2p3/2 binding energy from the clean face's vacuum level, in eV", "methods_and_checks": ["Plane-wave PAW DFT in VASP 6.6.1, as the difference of total energies with and without a core hole, corrected on a surface for the hole's periodic images. Each functional takes the same structure, which r²SCAN+rVV10 in our DFT code relaxed, mostly from a learned potential's proposal. Each element's binding energies are tied to one measured line, so the functionals' agreement on their size shows little, and it's their changes between members that test them. The runs have a frozen core, and on our test molecules r²SCAN's 2p shifts of Al, Si, P and S were on average 6 to 7% larger than all-electron PySCF's, by up to 0.6 eV, and some metals' were off by as large a share or more. A small shift whose initial- and final-state parts nearly cancel can be off by a larger one. A member with unlike atoms of an element gives the sort that its note names. Unless the quantity names an element, that atom can be of another element from one member to the next, as the one that binds comes first. Outside metals each face has its own zero, its vacuum level, so a change of binding energy between faces includes that of their potentials, and spectra wouldn't show it as it stands. Members can differ in their site and coverage, and their own records have the known errors."], "members": [{"member": "AlN(0001), with three F for every four top Al atoms", "note": "2p3/2 of Si in Cl3Si, bonded to 3 Cl, and to F of the surface; its own record has a doubt; its sort is unchecked against measurements", "r²SCAN": 110.97, "HSE06": 111.07, "PBEsol": 110.67}, {"member": "AlN(0001), with NH₂ on three in four of the top Al atoms and NH₃ on the rest", "note": "2p3/2 of Si in Cl3Si, bonded to 3 Cl, and to N of the surface; its own record has a doubt; its sort is unchecked against measurements", "r²SCAN": 107.68, "HSE06": 107.76, "PBEsol": 107.44}], "agreement": {"margin": 0.1, "all methods": {"on_each_member's_sign": {"agree": 2, "disagree": 0}, "on_each_pair's_order": {"agree": 1, "disagree": 0}}, "HSE06 against r²SCAN": {"on_each_member's_sign": {"agree": 2, "disagree": 0}, "on_each_pair's_order": {"agree": 1, "disagree": 0}, "mean_difference": 0.09, "mean_absolute_difference_as_percent_of_the_mean_size": 0.1, "mean_absolute_difference_in_changes_between_members_as_percent_of_their_mean_size": 0.6}, "PBEsol against r²SCAN": {"on_each_member's_sign": {"agree": 2, "disagree": 0}, "on_each_pair's_order": {"agree": 1, "disagree": 0}, "mean_difference": -0.27, "mean_absolute_difference_as_percent_of_the_mean_size": 0.2, "mean_absolute_difference_in_changes_between_members_as_percent_of_their_mean_size": 1.8}}}, {"quantity": "shift from free SiCl4's Si bonded to 4 Cl, in eV", "methods_and_checks": ["Plane-wave PAW DFT in VASP 6.6.1, as the difference of total energies with and without a core hole, corrected on a surface for the hole's periodic images. Each functional takes the same structure, which r²SCAN+rVV10 in our DFT code relaxed, mostly from a learned potential's proposal. Each element's binding energies are tied to one measured line, so the functionals' agreement on their size shows little, and it's their changes between members that test them. The runs have a frozen core, and on our test molecules r²SCAN's 2p shifts of Al, Si, P and S were on average 6 to 7% larger than all-electron PySCF's, by up to 0.6 eV, and some metals' were off by as large a share or more. A small shift whose initial- and final-state parts nearly cancel can be off by a larger one. A member with unlike atoms of an element gives the sort that its note names. Unless the quantity names an element, that atom can be of another element from one member to the next, as the one that binds comes first. Outside metals each face has its own zero, its vacuum level, so a change of binding energy between faces includes that of their potentials, and spectra wouldn't show it as it stands. Members can differ in their site and coverage, and their own records have the known errors."], "members": [{"member": "AlN(0001), with three F for every four top Al atoms", "note": "2p3/2 of Si in Cl3Si, bonded to 3 Cl, and to F of the surface; counted from free SiCl4's Si bonded to 4 Cl; its own record has a doubt; its sort is unchecked against measurements", "r²SCAN": 0.77, "HSE06": 0.79, "PBEsol": 0.69}, {"member": "AlN(0001), with NH₂ on three in four of the top Al atoms and NH₃ on the rest", "note": "2p3/2 of Si in Cl3Si, bonded to 3 Cl, and to N of the surface; counted from free SiCl4's Si bonded to 4 Cl; its own record has a doubt; its sort is unchecked against measurements", "r²SCAN": -2.52, "HSE06": -2.52, "PBEsol": -2.55}], "agreement": {"margin": 0.1, "all methods": {"on_each_member's_sign": {"agree": 2, "disagree": 0}, "on_each_pair's_order": {"agree": 1, "disagree": 0}}, "HSE06 against r²SCAN": {"on_each_member's_sign": {"agree": 2, "disagree": 0}, "on_each_pair's_order": {"agree": 1, "disagree": 0}, "mean_difference": 0.01, "mean_absolute_difference_as_percent_of_the_mean_size": 0.6, "mean_absolute_difference_in_changes_between_members_as_percent_of_their_mean_size": 0.6}, "PBEsol against r²SCAN": {"on_each_member's_sign": {"agree": 2, "disagree": 0}, "on_each_pair's_order": {"agree": 1, "disagree": 0}, "mean_difference": -0.055, "mean_absolute_difference_as_percent_of_the_mean_size": 3.3, "mean_absolute_difference_in_changes_between_members_as_percent_of_their_mean_size": 1.5}}}, {"quantity": "Cl 2p3/2 binding energy from the clean face's vacuum level, in eV", "methods_and_checks": ["Plane-wave PAW DFT in VASP 6.6.1, as the difference of total energies with and without a core hole, corrected on a surface for the hole's periodic images. Each functional takes the same structure, which r²SCAN+rVV10 in our DFT code relaxed, mostly from a learned potential's proposal. Each element's binding energies are tied to one measured line, so the functionals' agreement on their size shows little, and it's their changes between members that test them. The runs have a frozen core, and on our test molecules r²SCAN's 2p shifts of Al, Si, P and S were on average 6 to 7% larger than all-electron PySCF's, by up to 0.6 eV, and some metals' were off by as large a share or more. A small shift whose initial- and final-state parts nearly cancel can be off by a larger one. A member with unlike atoms of an element gives the sort that its note names. Unless the quantity names an element, that atom can be of another element from one member to the next, as the one that binds comes first. Outside metals each face has its own zero, its vacuum level, so a change of binding energy between faces includes that of their potentials, and spectra wouldn't show it as it stands. Members can differ in their site and coverage, and their own records have the known errors."], "members": [{"member": "AlN(0001), with three F for every four top Al atoms", "note": "2p3/2 of Cl, bonded to Al of the surface; its own record has a doubt; its sort is unchecked against measurements", "r²SCAN": 205.64, "HSE06": 205.65, "PBEsol": 205.62}, {"member": "AlN(0001), with NH₂ on three in four of the top Al atoms and NH₃ on the rest", "note": "2p3/2 of Cl, bonded to Al of the surface; its own record has a doubt; its sort is unchecked against measurements", "r²SCAN": 202.95, "HSE06": 202.91, "PBEsol": 202.98}], "agreement": {"margin": 0.1, "all methods": {"on_each_member's_sign": {"agree": 2, "disagree": 0}, "on_each_pair's_order": {"agree": 1, "disagree": 0}}, "HSE06 against r²SCAN": {"on_each_member's_sign": {"agree": 2, "disagree": 0}, "on_each_pair's_order": {"agree": 1, "disagree": 0}, "mean_difference": -0.015, "mean_absolute_difference_as_percent_of_the_mean_size": 0.0, "mean_absolute_difference_in_changes_between_members_as_percent_of_their_mean_size": 1.9}, "PBEsol against r²SCAN": {"on_each_member's_sign": {"agree": 2, "disagree": 0}, "on_each_pair's_order": {"agree": 1, "disagree": 0}, "mean_difference": 0.005, "mean_absolute_difference_as_percent_of_the_mean_size": 0.0, "mean_absolute_difference_in_changes_between_members_as_percent_of_their_mean_size": 1.9}}}, {"quantity": "shift from free SiCl4's Cl bonded to Si, in eV", "methods_and_checks": ["Plane-wave PAW DFT in VASP 6.6.1, as the difference of total energies with and without a core hole, corrected on a surface for the hole's periodic images. Each functional takes the same structure, which r²SCAN+rVV10 in our DFT code relaxed, mostly from a learned potential's proposal. Each element's binding energies are tied to one measured line, so the functionals' agreement on their size shows little, and it's their changes between members that test them. The runs have a frozen core, and on our test molecules r²SCAN's 2p shifts of Al, Si, P and S were on average 6 to 7% larger than all-electron PySCF's, by up to 0.6 eV, and some metals' were off by as large a share or more. A small shift whose initial- and final-state parts nearly cancel can be off by a larger one. A member with unlike atoms of an element gives the sort that its note names. Unless the quantity names an element, that atom can be of another element from one member to the next, as the one that binds comes first. Outside metals each face has its own zero, its vacuum level, so a change of binding energy between faces includes that of their potentials, and spectra wouldn't show it as it stands. Members can differ in their site and coverage, and their own records have the known errors."], "members": [{"member": "AlN(0001), with three F for every four top Al atoms", "note": "2p3/2 of Cl, bonded to Al of the surface; counted from free SiCl4's Cl bonded to Si; its own record has a doubt; its sort is unchecked against measurements", "r²SCAN": -1.08, "HSE06": -1.07, "PBEsol": -1.07}, {"member": "AlN(0001), with NH₂ on three in four of the top Al atoms and NH₃ on the rest", "note": "2p3/2 of Cl, bonded to Al of the surface; counted from free SiCl4's Cl bonded to Si; its own record has a doubt; its sort is unchecked against measurements", "r²SCAN": -3.77, "HSE06": -3.81, "PBEsol": -3.72}], "agreement": {"margin": 0.1, "all methods": {"on_each_member's_sign": {"agree": 2, "disagree": 0}, "on_each_pair's_order": {"agree": 1, "disagree": 0}}, "HSE06 against r²SCAN": {"on_each_member's_sign": {"agree": 2, "disagree": 0}, "on_each_pair's_order": {"agree": 1, "disagree": 0}, "mean_difference": -0.015, "mean_absolute_difference_as_percent_of_the_mean_size": 1.0, "mean_absolute_difference_in_changes_between_members_as_percent_of_their_mean_size": 1.9}, "PBEsol against r²SCAN": {"on_each_member's_sign": {"agree": 2, "disagree": 0}, "on_each_pair's_order": {"agree": 1, "disagree": 0}, "mean_difference": 0.03, "mean_absolute_difference_as_percent_of_the_mean_size": 1.2, "mean_absolute_difference_in_changes_between_members_as_percent_of_their_mean_size": 1.5}}}, {"quantity": "shift from the substrate's own line, of a surface atom that the species has changed, in eV", "methods_and_checks": ["Plane-wave PAW DFT in VASP 6.6.1, as the difference of total energies with and without a core hole, corrected on a surface for the hole's periodic images. Each functional takes the same structure, which r²SCAN+rVV10 in our DFT code relaxed, mostly from a learned potential's proposal. Each element's binding energies are tied to one measured line, so the functionals' agreement on their size shows little, and it's their changes between members that test them. The runs have a frozen core, and on our test molecules r²SCAN's 2p shifts of Al, Si, P and S were on average 6 to 7% larger than all-electron PySCF's, by up to 0.6 eV, and some metals' were off by as large a share or more. A small shift whose initial- and final-state parts nearly cancel can be off by a larger one. A member with unlike atoms of an element gives the sort that its note names. Unless the quantity names an element, that atom can be of another element from one member to the next, as the one that binds comes first. Outside metals each face has its own zero, its vacuum level, so a change of binding energy between faces includes that of their potentials, and spectra wouldn't show it as it stands. Members can differ in their site and coverage, and their own records have the known errors."], "members": [{"member": "AlN(0001), with three F for every four top Al atoms", "note": "2p3/2 of surface Al bonded to 3 N, and to Cl of the species; its own record has a doubt; its sort is unchecked against measurements. Its polar slab has a field that, by a PBEsol test of one ending, lowers the top's lines against the substrate's own by roughly 0.55 eV, which can be most of a shift.", "r²SCAN": 0.59, "HSE06": 0.6, "PBEsol": 0.55}, {"member": "AlN(0001), with NH₂ on three in four of the top Al atoms and NH₃ on the rest", "note": "2p3/2 of surface Al bonded to 3 N, and to Cl of the species; its own record has a doubt; its sort is unchecked against measurements. Its polar slab has a field that, by a PBEsol test of one ending, lowers the top's lines against the substrate's own by roughly 0.55 eV, which can be most of a shift.", "r²SCAN": 0.12, "HSE06": 0.13, "PBEsol": 0.09}], "agreement": {"margin": 0.1, "all methods": {"on_each_member's_sign": {"agree": 1, "disagree": 0, "too_close_to_tell": 1}, "on_each_pair's_order": {"agree": 1, "disagree": 0}}, "HSE06 against r²SCAN": {"on_each_member's_sign": {"agree": 2, "disagree": 0}, "on_each_pair's_order": {"agree": 1, "disagree": 0}, "mean_difference": 0.01, "mean_absolute_difference_as_percent_of_the_mean_size": 2.8, "mean_absolute_difference_in_changes_between_members_as_percent_of_their_mean_size": 0.0}, "PBEsol against r²SCAN": {"on_each_member's_sign": {"agree": 1, "disagree": 0, "too_close_to_tell": 1}, "on_each_pair's_order": {"agree": 1, "disagree": 0}, "mean_difference": -0.035, "mean_absolute_difference_as_percent_of_the_mean_size": 9.9, "mean_absolute_difference_in_changes_between_members_as_percent_of_their_mean_size": 2.1}}}]}